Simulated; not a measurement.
{"formula": "C10H15As5Cu2FeI2", "space_group": "P-1", "property": "electric field gradients and quadrupole couplings", "method": {"name": "r²SCAN+rVV10", "program": "dft", "known_error": "In our tests on 74 crystals, 83 quadrupole couplings of various elements lay typically 10% from the measured ones, and within 25% four times in five, though small ones can be far off."}, "notes": ["The gradients are for atoms at rest. Vzz is the tensor's principal value of largest size. A coupling is the size of eQVzz/h, for the isotope's tabulated quadrupole moment Q (Stone, IAEA, INDC(NDS)-0833, 2021). A site's number counts its element's sites in the structure's order.", "Spin–orbit coupling is left out, which can move the gradients at and beside I. In our tests it moved some heavy elements' by next to nothing, and Bi's in Bi₂Se₃ by over half.", "Our tests had no ²H. Where water or a CH₃, NH₃ or NH₄ group turns, a measured coupling is an average, and can be far smaller.", "The remaining notes are on the crystal's structure and ground state.", "r²SCAN binds monovalent Cu in halides too weakly against divalent Cu and the metal, by 0.3 to 0.5 eV for each Cu atom in our tests against measurement. So it makes the real CuCl, CuBr and CuI unstable, and halides with less Cu too stable.", "r²SCAN+rVV10 puts Cu's and Ag's filled d levels too high, so such a compound's gap is typically 0.6 to 1.1 eV too narrow, and can close."], "caution": "Some of these results are doubtful; see the notes after them.", "values": {"sites": {"Fe": {"Vzz_1e21_V_per_m2": 4.08, "asymmetry": 0.04}, "Cu1": {"Vzz_1e21_V_per_m2": 4.5, "asymmetry": 0.99, "isotope": "63Cu", "quadrupole_coupling_size_MHz": 23.9, "highest_NQR_line_MHz": 13.8}, "Cu2": {"Vzz_1e21_V_per_m2": -3.74, "asymmetry": 0.96, "Vzz_axis": "at 88° to its shortest bond (to As)", "isotope": "63Cu", "quadrupole_coupling_size_MHz": 19.9, "highest_NQR_line_MHz": 11.4}, "C1": {"Vzz_1e21_V_per_m2": 0.84, "asymmetry": 0.34}, "C2": {"Vzz_1e21_V_per_m2": 2.51, "asymmetry": 0.03}, "C3": {"Vzz_1e21_V_per_m2": 2.54, "asymmetry": 0.05}, "C4": {"Vzz_1e21_V_per_m2": 0.75, "asymmetry": 0.47}, "C5": {"Vzz_1e21_V_per_m2": 2.68, "asymmetry": 0.05}, "C6": {"Vzz_1e21_V_per_m2": 0.91, "asymmetry": 0.2}, "C7": {"Vzz_1e21_V_per_m2": 2.5, "asymmetry": 0.06}, "C8": {"Vzz_1e21_V_per_m2": 2.57, "asymmetry": 0.03}, "C9": {"Vzz_1e21_V_per_m2": 0.82, "asymmetry": 0.63}, "C10": {"Vzz_1e21_V_per_m2": 0.68, "asymmetry": 0.24}, "As1": {"Vzz_1e21_V_per_m2": 13.6, "asymmetry": 0.86, "isotope": "75As", "quadrupole_coupling_size_MHz": 102, "highest_NQR_line_MHz": 57.0}, "As2": {"Vzz_1e21_V_per_m2": 14.4, "asymmetry": 0.71, "isotope": "75As", "quadrupole_coupling_size_MHz": 108, "highest_NQR_line_MHz": 58.4}, "As3": {"Vzz_1e21_V_per_m2": 14.2, "asymmetry": 0.49, "isotope": "75As", "quadrupole_coupling_size_MHz": 107, "highest_NQR_line_MHz": 55.4}, "As4": {"Vzz_1e21_V_per_m2": 13.4, "asymmetry": 0.81, "isotope": "75As", "quadrupole_coupling_size_MHz": 101, "highest_NQR_line_MHz": 55.7}, "As5": {"Vzz_1e21_V_per_m2": 13.7, "asymmetry": 0.87, "isotope": "75As", "quadrupole_coupling_size_MHz": 103, "highest_NQR_line_MHz": 57.5}, "H1": {"Vzz_1e21_V_per_m2": 2.78, "asymmetry": 0.03, "isotope": "2H", "quadrupole_coupling_size_MHz": 0.192, "highest_NQR_line_MHz": 0.146}, "H2": {"Vzz_1e21_V_per_m2": 2.74, "asymmetry": 0.03, "isotope": "2H", "quadrupole_coupling_size_MHz": 0.189, "highest_NQR_line_MHz": 0.143}, "H3": {"Vzz_1e21_V_per_m2": 2.79, "asymmetry": 0.04, "isotope": "2H", "quadrupole_coupling_size_MHz": 0.193, "highest_NQR_line_MHz": 0.147}, "H4": {"Vzz_1e21_V_per_m2": 2.8, "asymmetry": 0.03, "isotope": "2H", "quadrupole_coupling_size_MHz": 0.194, "highest_NQR_line_MHz": 0.147}, "H5": {"Vzz_1e21_V_per_m2": 2.79, "asymmetry": 0.03, "isotope": "2H", "quadrupole_coupling_size_MHz": 0.192, "highest_NQR_line_MHz": 0.146}, "H6": {"Vzz_1e21_V_per_m2": 2.73, "asymmetry": 0.03, "isotope": "2H", "quadrupole_coupling_size_MHz": 0.189, "highest_NQR_line_MHz": 0.143}, "H7": {"Vzz_1e21_V_per_m2": 2.8, "asymmetry": 0.03, "isotope": "2H", "quadrupole_coupling_size_MHz": 0.193, "highest_NQR_line_MHz": 0.146}, "H8": {"Vzz_1e21_V_per_m2": 2.81, "asymmetry": 0.03, "isotope": "2H", "quadrupole_coupling_size_MHz": 0.194, "highest_NQR_line_MHz": 0.147}, "H9": {"Vzz_1e21_V_per_m2": 2.8, "asymmetry": 0.03, "isotope": "2H", "quadrupole_coupling_size_MHz": 0.193, "highest_NQR_line_MHz": 0.147}, "H10": {"Vzz_1e21_V_per_m2": 2.8, "asymmetry": 0.04, "isotope": "2H", "quadrupole_coupling_size_MHz": 0.194, "highest_NQR_line_MHz": 0.147}, "H11": {"Vzz_1e21_V_per_m2": 2.82, "asymmetry": 0.02, "isotope": "2H", "quadrupole_coupling_size_MHz": 0.195, "highest_NQR_line_MHz": 0.147}, "H12": {"Vzz_1e21_V_per_m2": 2.83, "asymmetry": 0.04, "isotope": "2H", "quadrupole_coupling_size_MHz": 0.195, "highest_NQR_line_MHz": 0.148}, "H13": {"Vzz_1e21_V_per_m2": 2.8, "asymmetry": 0.03, "isotope": "2H", "quadrupole_coupling_size_MHz": 0.193, "highest_NQR_line_MHz": 0.146}, "H14": {"Vzz_1e21_V_per_m2": 2.79, "asymmetry": 0.04, "isotope": "2H", "quadrupole_coupling_size_MHz": 0.193, "highest_NQR_line_MHz": 0.146}, "H15": {"Vzz_1e21_V_per_m2": 2.76, "asymmetry": 0.03, "isotope": "2H", "quadrupole_coupling_size_MHz": 0.191, "highest_NQR_line_MHz": 0.144}, "I1": {"Vzz_1e21_V_per_m2": -15.0, "asymmetry": 0.72, "isotope": "127I", "quadrupole_coupling_size_MHz": 250, "highest_NQR_line_MHz": 69.3}, "I2": {"Vzz_1e21_V_per_m2": 8.34, "asymmetry": 0.46, "isotope": "127I", "quadrupole_coupling_size_MHz": 139, "highest_NQR_line_MHz": 40.1}}}, "structure": {"cell": {"a": 8.311, "b": 10.793, "c": 11.477, "alpha": 71.62, "beta": 82.79, "gamma": 78.48}, "sites": [["Fe", "2i", 0.2309, 0.282, 0.2888], ["Cu", "2i", 0.1212, 0.0454, 0.1037], ["Cu", "2i", 0.4397, 0.9335, 0.8955], ["C", "2i", 0.0458, 0.7105, 0.4855], ["C", "2i", 0.0419, 0.439, 0.2985], ["C", "2i", 0.076, 0.3543, 0.4199], ["C", "2i", 0.1193, 0.5257, 0.7572], ["C", "2i", 0.1881, 0.4894, 0.2411], ["C", "2i", 0.203, 0.5859, 0.1166], ["C", "2i", 0.2448, 0.3514, 0.4369], ["C", "2i", 0.313, 0.4356, 0.3269], ["C", "2i", 0.3335, 0.2806, 0.5504], ["C", "2i", 0.4814, 0.4679, 0.3092], ["As", "2i", 0.0568, 0.1158, 0.2894], ["As", "2i", 0.1343, 0.2697, 0.0966], ["As", "2i", 0.2847, 0.0478, 0.4101], ["As", "2i", 0.413, 0.2854, 0.1001], ["As", "2i", 0.4885, 0.8648, 0.7082], ["H", "2i", 0.0121, 0.1974, 0.5781], ["H", "2i", 0.104, 0.6445, 0.4308], ["H", "2i", 0.1041, 0.4922, 0.8575], ["H", "2i", 0.1427, 0.7335, 0.5273], ["H", "2i", 0.14, 0.5629, 0.05], ["H", "2i", 0.1467, 0.6859, 0.119], ["H", "2i", 0.1975, 0.4446, 0.7286], ["H", "2i", 0.1842, 0.6099, 0.7303], ["H", "2i", 0.2834, 0.1925, 0.6048], ["H", "2i", 0.3311, 0.5881, 0.0825], ["H", "2i", 0.3236, 0.3449, 0.6089], ["H", "2i", 0.433, 0.6134, 0.6358], ["H", "2i", 0.4643, 0.2496, 0.5293], ["H", "2i", 0.4714, 0.5104, 0.7869], ["H", "2i", 0.4804, 0.5559, 0.3376], ["I", "2i", 0.1354, 0.0842, 0.8585], ["I", "2i", 0.3969, 0.8629, 0.1426]], "relaxed_in": "r²SCAN+rVV10", "starting_structure": "a measured one from the Crystallography Open Database"}, "ground_state": {"method": "r²SCAN+rVV10", "program": "dft", "energy_above_hull_meV_per_atom": 80, "magnetic_order": "none"}, "notes_on_the_results": {"notes": ["By Löwdin's projections, Cu1's d orbitals hold 9.77 electrons, and dxy + dx²−y² − (dxz + dyz)/2 − dz² is +0.08, with z along the axis of Vzz; Cu2's d orbitals hold 9.77 electrons, and dxy + dx²−y² − (dxz + dyz)/2 − dz² is −0.15, with z along the axis of Vzz. These counts move charge from anions to cations, so they compare only between sites with like neighbours, and to about 0.03 electron. A positive imbalance makes Vzz more positive, but uneven p orbitals, which aren't counted, often outweigh it.", "Where the asymmetry is near 1, Vzz's sign and axis say little."]}, "run_times": {"this_property": ["r²SCAN+rVV10 single point with electric field gradients (70 atoms, 45 k-points): 63 s on 16 vCPUs (AMD EPYC).", "r²SCAN+rVV10 single point (70 atoms, 45 k-points): 90 s on 16 vCPUs (AMD EPYC).", "Together these used 41 vCPU-minutes."]}}